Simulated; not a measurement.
{"formula": "AgAu5Zn6", "space_group": "Immm", "property": "Bader charges", "method": {"name": "r²SCAN, with Bader's analysis of the density", "program": "our DFT code", "known_error": "In our tests on over 100 crystals, our DFT code's and VASP's mean charges of an element differed by 0.01 e in the median, and by about 0.3 e at most, in perchlorates, where our DFT code's match a calculation with all the electrons."}, "notes": ["Sites are numbered by element in the order of the structure's list, and are given only where an element's atoms differ by 0.05 e or more.", "A Bader charge is not an oxidation state: in a salt it's usually smaller, and in an alloy it also counts how the atoms share the space.", "Our own script averages the atoms' charges, and gives any maximum of the density on a bond between two like atoms of a non-metal or metalloid to those atoms.", "Electrons between the atoms, as in an electride, count as an atom's unless the density has a maximum there.", "The values leave out spin–orbit coupling."], "structure": {"cell": {"a": 4.402, "b": 6.453, "c": 13.192}, "sites": [["Ag", "2a", 0, 0, 0], ["Au", "2d", 0.5, 0, 0.5], ["Au", "4i", 0, 0, 0.3291], ["Au", "4j", 0.5, 0, 0.1582], ["Zn", "4h", 0, 0.24, 0.5], ["Zn", "8l", 0, 0.2549, 0.1684]], "relaxed_in": "r²SCAN", "starting_structure": "a calculated one from the Alexandria database"}, "values": {"mean_charges_e": {"Ag": -0.1, "Au": -0.67, "Zn": 0.58}, "charges_of_unlike_sites_e": {"Au1": -0.72, "Au2": -0.64, "Au3": -0.68}, "mean_basin_volumes_Å3": {"Ag": 17.0, "Au": 20.2, "Zn": 11.6}}, "ground_state": {"method": "r²SCAN", "program": "our DFT code", "energy_above_hull_meV_per_atom": 7, "magnetic_order": "none"}, "run_times": {"this_property": ["Our DFT code, r²SCAN single point with Bader charges (12 atoms, 480 k-points): 54 s on 4 vCPUs (AMD EPYC)."]}}